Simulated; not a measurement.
{"series": "on amorphous SiO₂ with 4.1 OH per nm²: SiMe₂(NMe₂)₂ binds at O–H and loses L as HL", "what_changes": "which ligand L reacts", "about": "These values are gathered from the members' own records, and the series may have further members that aren't given here. A pair of members is compared in the methods that have both. The methods disagree on it if two put it in opposite orders, each by more than any stated margin, and it's otherwise too close to tell if one is within that margin. Signs are counted likewise. A percentage is null where the mean size is within the margin. Agreement between methods doesn't show that they're right.", "quantities": [{"quantity": "the adsorption energy, in eV", "methods_and_checks": ["Plane-wave PAW DFT on slabs in the DFT code, with no zero-point terms. A learned potential proposed the structures, r²SCAN+rVV10 converged them, and any other method is a single point on those. This sort of step missed our check against measurements. Against 4 measured apparent activation energies, of silanes with silica's OH and of water with Al–CH₃, with zero-point terms added, r²SCAN+rVV10 was off by 0.27 eV on average (31% of their mean size), and too low in 2. On the same structures the error was 0.26 eV (30%) in HSE06-D3(BJ), 0.28 eV (33%) in rev-vdW-DF2, 0.48 eV (56%) in RPBE. Of 5 differences over 0.3 eV between those cases, r²SCAN+rVV10 had the right sign in 3, and was off by 0.45 eV (55%) on average. One reference was measured in supercritical CO₂, and one is our slope through two measured rates. No barrier of a metal precursor, or on a nitride, was checked. As a rough test of energies, one molecule's ligand exchanges in r²SCAN+rVV10 released this share of a whole cycle's measured heat, which includes the film's condensation: 72% for Al₂O₃. RPBE has no dispersion term, so can put a state that dispersion binds, as it does a large adsorbed molecule, far too high. The methods' agreement is therefore also counted without it."], "members": [{"member": "Me", "note": "Its own record lists a doubt. It lies at whichever site of one amorphous patch its own search chose, so a difference from another member can be that of their sites.", "r²SCAN+rVV10": -1.3, "HSE06-D3(BJ)": -1.28, "rev-vdW-DF2": -1.23, "RPBE": -0.18, "ωB97M-V": -1.21}, {"member": "NMe₂", "note": "Its own record lists a doubt. Its path starts with one bond already parted, for which no saddle was located. Its largest rise ends at a product far above its lowest. It lies at whichever site of one amorphous patch its own search chose, so a difference from another member can be that of their sites.", "r²SCAN+rVV10": -1.3, "HSE06-D3(BJ)": -1.28, "rev-vdW-DF2": -1.23, "RPBE": -0.18, "ωB97M-V": -1.21}], "agreement": {"margin": 0.03, "all methods but RPBE": {"on_each_member's_sign": {"agree": 2, "disagree": 0}, "on_each_pair's_order": {"agree": 0, "disagree": 0, "too_close_to_tell": 1}}, "all methods": {"on_each_member's_sign": {"agree": 2, "disagree": 0}, "on_each_pair's_order": {"agree": 0, "disagree": 0, "too_close_to_tell": 1}}, "HSE06-D3(BJ) against r²SCAN+rVV10": {"on_each_member's_sign": {"agree": 2, "disagree": 0}, "on_each_pair's_order": {"agree": 0, "disagree": 0, "too_close_to_tell": 1}, "mean_difference": 0.02, "mean_absolute_difference_as_percent_of_the_mean_size": 1.5, "mean_absolute_difference_in_changes_between_members_as_percent_of_their_mean_size": null}, "rev-vdW-DF2 against r²SCAN+rVV10": {"on_each_member's_sign": {"agree": 2, "disagree": 0}, "on_each_pair's_order": {"agree": 0, "disagree": 0, "too_close_to_tell": 1}, "mean_difference": 0.07, "mean_absolute_difference_as_percent_of_the_mean_size": 5.4, "mean_absolute_difference_in_changes_between_members_as_percent_of_their_mean_size": null}, "ωB97M-V against r²SCAN+rVV10": {"on_each_member's_sign": {"agree": 2, "disagree": 0}, "on_each_pair's_order": {"agree": 0, "disagree": 0, "too_close_to_tell": 1}, "mean_difference": 0.09, "mean_absolute_difference_as_percent_of_the_mean_size": 6.9, "mean_absolute_difference_in_changes_between_members_as_percent_of_their_mean_size": null}, "RPBE against r²SCAN+rVV10": {"on_each_member's_sign": {"agree": 2, "disagree": 0}, "on_each_pair's_order": {"agree": 0, "disagree": 0, "too_close_to_tell": 1}, "mean_difference": 1.12, "mean_absolute_difference_as_percent_of_the_mean_size": 86.2, "mean_absolute_difference_in_changes_between_members_as_percent_of_their_mean_size": null}}}, {"quantity": "the reaction energy, in eV", "methods_and_checks": ["Plane-wave PAW DFT on slabs in the DFT code, with no zero-point terms. A learned potential proposed the structures, r²SCAN+rVV10 converged them, and any other method is a single point on those. This sort of step missed our check against measurements. Against 4 measured apparent activation energies, of silanes with silica's OH and of water with Al–CH₃, with zero-point terms added, r²SCAN+rVV10 was off by 0.27 eV on average (31% of their mean size), and too low in 2. On the same structures the error was 0.26 eV (30%) in HSE06-D3(BJ), 0.28 eV (33%) in rev-vdW-DF2, 0.48 eV (56%) in RPBE. Of 5 differences over 0.3 eV between those cases, r²SCAN+rVV10 had the right sign in 3, and was off by 0.45 eV (55%) on average. One reference was measured in supercritical CO₂, and one is our slope through two measured rates. No barrier of a metal precursor, or on a nitride, was checked. As a rough test of energies, one molecule's ligand exchanges in r²SCAN+rVV10 released this share of a whole cycle's measured heat, which includes the film's condensation: 72% for Al₂O₃. RPBE has no dispersion term, so can put a state that dispersion binds, as it does a large adsorbed molecule, far too high. The methods' agreement is therefore also counted without it."], "members": [{"member": "Me", "note": "Its own record lists a doubt. It lies at whichever site of one amorphous patch its own search chose, so a difference from another member can be that of their sites.", "r²SCAN+rVV10": -2.22, "HSE06-D3(BJ)": -2.18, "rev-vdW-DF2": -2.08, "RPBE": -1.09, "ωB97M-V": -2.21}, {"member": "NMe₂", "note": "Its own record lists a doubt. Its largest rise ends at a product far above its lowest. It lies at whichever site of one amorphous patch its own search chose, so a difference from another member can be that of their sites.", "r²SCAN+rVV10": -1.47, "HSE06-D3(BJ)": -1.49, "rev-vdW-DF2": -1.4, "RPBE": -0.87, "ωB97M-V": -1.41}], "agreement": {"margin": 0.03, "all methods but RPBE": {"on_each_member's_sign": {"agree": 2, "disagree": 0}, "on_each_pair's_order": {"agree": 1, "disagree": 0}}, "all methods": {"on_each_member's_sign": {"agree": 2, "disagree": 0}, "on_each_pair's_order": {"agree": 1, "disagree": 0}}, "HSE06-D3(BJ) against r²SCAN+rVV10": {"on_each_member's_sign": {"agree": 2, "disagree": 0}, "on_each_pair's_order": {"agree": 1, "disagree": 0}, "mean_difference": 0.01, "mean_absolute_difference_as_percent_of_the_mean_size": 1.6, "mean_absolute_difference_in_changes_between_members_as_percent_of_their_mean_size": 8.0}, "rev-vdW-DF2 against r²SCAN+rVV10": {"on_each_member's_sign": {"agree": 2, "disagree": 0}, "on_each_pair's_order": {"agree": 1, "disagree": 0}, "mean_difference": 0.105, "mean_absolute_difference_as_percent_of_the_mean_size": 5.7, "mean_absolute_difference_in_changes_between_members_as_percent_of_their_mean_size": 9.3}, "ωB97M-V against r²SCAN+rVV10": {"on_each_member's_sign": {"agree": 2, "disagree": 0}, "on_each_pair's_order": {"agree": 1, "disagree": 0}, "mean_difference": 0.035, "mean_absolute_difference_as_percent_of_the_mean_size": 1.9, "mean_absolute_difference_in_changes_between_members_as_percent_of_their_mean_size": 6.7}, "RPBE against r²SCAN+rVV10": {"on_each_member's_sign": {"agree": 2, "disagree": 0}, "on_each_pair's_order": {"agree": 1, "disagree": 0}, "mean_difference": 0.865, "mean_absolute_difference_as_percent_of_the_mean_size": 46.9, "mean_absolute_difference_in_changes_between_members_as_percent_of_their_mean_size": 70.7}}}]}